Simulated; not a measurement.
{"formula": "TaSb2", "space_group": "C2/m", "property": "Seebeck coefficient against doping and temperature", "of": {"carriers": "electrons"}, "method": {"name": "Boltzmann equation at a constant relaxation time, on HSE06's bands with spin–orbit coupling, as our own script fitted them to its levels and r²SCAN's", "program": "The DFT code and BoltzTraP2 26.3.1", "known_error": "In our tests on five undoped semimetals at 300 K, it had the wrong sign in two, and missed the measured coefficients by 8 to 79 μV/K, while it gave another, Fe₂VAl, a false gap of about 1 eV. In later tests with the DFT code on ScAs and WSi₂, whose bands overlap by over 1 eV, it had the right signs, and missed their small coefficients by up to 7 μV/K. Our only test on a doped crystal whose bands overlap by over 0.1 eV in r²SCAN was Cu₃SbSe₄, which is really a semiconductor, and there it missed measured coefficients by up to 370 μV/K."}, "notes": ["BoltzTraP2 interpolated the bands from 552 k-points that symmetry leaves distinct, and misses further points near the edges by about 1 meV.", "Each mass is that of one parabolic band with as many electrons and the same conductivity or Seebeck coefficient. Those are of the electrons alone, and count the undoped crystal's own among them.", "The values without an axis are for grains of all orientations side by side. In so low a symmetry the axes are the conductivity's principal ones, which are found anew at each doping and temperature.", "While one sign of carrier conducts, the coefficient depends on how the relaxation time changes with energy, and not on its length. The second set of values has scattering in proportion to the density of states, which in doped crystals missed measurements by more, nearly always falling short, and sometimes had the wrong sign. Among undoped semimetals it had the measured sign in CoSi, NbP, NbAs, TaAs and ScAs, but on r²SCAN's bands not in Fe₂VAl.", "Doping only moves the Fermi level in the static crystal's bands, which is crude at 10²¹ per cm³. Phonon drag and polarons are left out, and whether the crystal can be so doped or so heated isn't calculated."], "caution": "Some of these results are doubtful; see the notes after them.", "values": {"net_doping_per_cm3": [1e+18, 1e+19, 1e+20, 1e+21], "seebeck_coefficient_microvolt_per_K": {"300 K": [-16, -17, -30, -25], "600 K": [-31, -32, -46, -47], "900 K": [-36, -37, -49, -63]}, "seebeck_coefficient_with_scattering_by_density_of_states_microvolt_per_K": {"300 K": [-26, -27, -34, 5], "600 K": [-34, -35, -40, -2], "900 K": [-28, -29, -33, -10]}, "seebeck_coefficient_by_axis_microvolt_per_K": {"best conducting": {"300 K": [-13, -14, -25, -25], "600 K": [-31, -33, -48, -47], "900 K": [-45, -47, -60, -66]}, "second": {"300 K": [-13, -14, -25, -25], "600 K": [-24, -25, -38, -45], "900 K": [-28, -29, -40, -57]}, "third": {"300 K": [-28, -31, -52, -25], "600 K": [-41, -43, -56, -50], "900 K": [-34, -35, -45, -66]}}, "conductivity_over_relaxation_time_1e18_per_ohm_m_s": {"300 K": [22, 22, 24, 75], "600 K": [27, 27, 29, 71], "900 K": [33, 33, 35, 67]}, "conductivity_over_relaxation_time_by_axis_1e18_per_ohm_m_s": {"best conducting": {"300 K": [29, 29, 31, 98], "600 K": [33, 33, 35, 92], "900 K": [38, 38, 41, 86]}, "second": {"300 K": [25, 25, 27, 75], "600 K": [30, 30, 32, 72], "900 K": [36, 36, 37, 68]}, "third": {"300 K": [12, 12, 14, 50], "600 K": [18, 18, 19, 49], "900 K": [24, 24, 26, 48]}}, "undoped_seebeck_coefficient_microvolt_per_K": {"300 K": -16, "600 K": -31, "900 K": -36}, "undoped_seebeck_coefficient_with_scattering_by_density_of_states_microvolt_per_K": {"300 K": -26, "600 K": -34, "900 K": -28}, "undoped_seebeck_coefficient_by_axis_microvolt_per_K": {"best conducting": {"300 K": -13, "600 K": -31, "900 K": -45}, "second": {"300 K": -13, "600 K": -24, "900 K": -27}, "third": {"300 K": -28, "600 K": -41, "900 K": -34}}, "undoped_conductivity_over_relaxation_time_1e18_per_ohm_m_s": {"300 K": 22, "600 K": 27, "900 K": 33}, "undoped_conductivity_over_relaxation_time_by_axis_1e18_per_ohm_m_s": {"best conducting": {"300 K": 29, "600 K": 33, "900 K": 38}, "second": {"300 K": 25, "600 K": 30, "900 K": 36}, "third": {"300 K": 12, "600 K": 18, "900 K": 24}}, "undoped_carriers_of_each_sign_per_cm3": {"300 K": 1.4e+20, "600 K": 1.8e+20, "900 K": 2.4e+20}, "fermi_level_above_the_conduction_band_bottom_eV": {"300 K": [0.18, 0.18, 0.21, 0.43], "600 K": [0.18, 0.18, 0.21, 0.42], "900 K": [0.18, 0.18, 0.21, 0.41]}, "conductivity_mass_in_electron_masses": {"300 K": [0.28, 0.28, 0.28, 0.38], "600 K": [0.29, 0.29, 0.29, 0.4], "900 K": [0.32, 0.32, 0.33, 0.44]}, "seebeck_mass_in_electron_masses": {"300 K": [0.68, 0.69, 0.76, 0.85], "600 K": [0.74, 0.74, 0.77, 0.82], "900 K": [0.78, 0.78, 0.79, 0.81]}, "highest_power_factor_over_relaxation_time_1e10_W_per_m_K2_s": {"300 K": 6.7, "600 K": 19, "900 K": 27}, "doping_at_that_power_factor_per_cm3": {"300 K": 5e+20, "600 K": 6e+20, "900 K": 8e+20}, "seebeck_coefficient_at_that_power_factor_microvolt_per_K": {"300 K": -39, "600 K": -60, "900 K": -69}, "overlap_of_these_bands_eV": 0.29}, "structure": {"cell": {"a": 10.271, "b": 3.69, "c": 8.356, "beta": 120.48}, "sites": [["Ta", "4i", 0.151, 0, 0.1893], ["Sb", "4i", 0.1483, 0, 0.5347], ["Sb", "4i", 0.4048, 0, 0.11]], "relaxed_in": "r²SCAN", "starting_structure": "a calculated one from the Materials Project"}, "ground_state": {"method": "r²SCAN", "program": "dft", "energy_above_hull_meV_per_atom": 0, "magnetic_order": "none"}, "notes_on_the_results": {"notes": ["The bands are r²SCAN's, corrected by a fit to HSE06's own levels at 77 k-points. Near the edges the fit misses a point that is left out of it by about 11 meV, on average.", "The bands have an overlap of 0.29 eV, against an overlap of 0.35 eV in r²SCAN with spin–orbit coupling. A narrow gap or an overlap can change much with the method, and these results with it. HSE06 was made self-consistent on a thin k-mesh, which can widen a narrow gap by about 0.05 eV.", "Within 0.3 eV of their bottom, the conduction bands have minima at a point near k = (0.94, 0.13, −0.44) (2 valleys), at a point near k = (0.01, 0.06, −0.5) (2 valleys, 0.17 eV higher) and at a point near k = (0.99, 0.14, 0.01) (2 valleys, 0.18 eV higher). Here k is in the reciprocal axes of the conventional cell. Valleys with a barrier of under 15 meV between them count as one.", "If the real crystal has a gap, even HSE06 may leave it too narrow or closed, since the structure was relaxed without one, which can move the bonds that set it.", "The undoped crystal's own electrons and holes change the coefficient by 10 μV/K or more up to 10²⁰ per cm³ at 300 K, up to 10²⁰ at 600 K and up to 10²⁰ at 900 K, and the second set's often at heavier doping and lower temperature too. Those values hang on the overlap, and on giving electrons and holes the same relaxation time.", "The undoped values hang on the overlap, and the coefficient above all on the assumption that electrons and holes have the same relaxation time.", "The highest power factor is sought among the dopings of 10¹⁷ to 10²¹ per cm³ that give the coefficient the carriers' own sign, and leave the Fermi level within 0.5 eV of the overlap. At 300, 600 and 900 K its coefficient is under 100 μV/K in size, so the carriers' own conduction of heat would leave a poor thermoelectric."]}, "run_times": {"this_property": ["r²SCAN+SOC single point with band energies, 7 runs (6 atoms, 400 k-points): from 15 s (bands at 12 k-points) to 31 s (bands at 132 k-points) on 16 vCPUs (AMD EPYC), summing to 2.6 min.", "Gaussian-process model of a hybrid's correction to the bands, 4 runs: 1 to 3 s each on 4 vCPUs (AMD EPYC), summing to 7 s.", "HSE06+SOC single point with band energies, 3 runs (6 atoms, 30 k-points, light settings): from 62 s (bands at 25 k-points) to 71 s (bands at 20 k-points) on 16 vCPUs (AMD EPYC), summing to 3.3 min.", "BoltzTraP2, band interpolation and Boltzmann transport (6 atoms, 7 bands, 552 irreducible k-points): 8 s on 4 vCPUs (AMD EPYC).", "BoltzTraP2, band interpolation and search for valleys (6 atoms, 7 bands, 552 irreducible k-points): 7 s on 4 vCPUs (AMD EPYC).", "Together these used 96 vCPU-minutes."]}}